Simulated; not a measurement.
{"formula": "YbFe2O4", "space_group": "R-3m", "property": "sound speeds, the Debye temperature, and rough estimates of the thermal conductivity", "method": {"name": "Christoffel's equation for sound, starting from the crystal as relaxed in revPBE", "program": "dft", "run_in": "revPBE", "by_quantity": ["Debye temperature, longitudinal speed of sound, transverse speed of sound: revPBE, from the elastic constants"], "in_general": "The elastic constants, from strained cells in the ground state's own method, give the speeds and the Debye temperature. Cahill's model gives the conductivity of a glass, and Slack's formula a rough one for the crystal, with no scattering calculated and the anharmonicity guessed from Poisson's ratio. In our test on 51 measured crystals, with r²SCAN's elastic constants, Slack's was typically off by a factor of 2.6, either way. The ground state's own program gives the stresses. Our own scripts fit the elastic constants to them, and apply the published formulas.", "caveats": ["The ground state's runs didn't search the filling of the open d or f shell, so a state of lower energy, perhaps with a gap, may have been missed."]}, "caution": "Some of these results are doubtful; see the notes after them.", "structure": {"cell": {"a": 3.476, "c": 25.657}, "sites": [["Yb", "3a", 0, 0, 0], ["Fe", "6c", 0, 0, 0.2152], ["O", "6c", 0, 0, 0.1299], ["O", "6c", 0, 0, 0.2893]], "relaxed_in": "revPBE", "starting_structure": "a measured one from the Crystallography Open Database"}, "values": {"longitudinal_sound_speed_of_a_polycrystal_in_km/s": 5.49, "shear_sound_speed_of_a_polycrystal_in_km/s": 2.71, "Debye_mean_of_the_sound_speeds_in_km/s": 3.03, "highest_sound_speed_in_any_direction_in_km/s": 5.72, "lowest_sound_speed_in_any_direction_in_km/s": 2.38, "acoustic_impedance_of_a_polycrystal_in_MRayl": 35.5, "Debye_temperature_from_the_elastic_constants_in_K": 386, "least_lattice_thermal_conductivity_at_300_K_by_Cahill's_model_in_W/(m_K)": 0.97, "lattice_thermal_conductivity_at_300_K_by_Slack's_formula_in_W/(m_K)": null}, "notes_on_the_results": {"notes": ["Sound, from the elastic constants by the DFT code's revPBE: in a polycrystal 5.49 km/s lengthwise and 2.71 in shear, from a bulk modulus of 131 GPa, a shear modulus of 47.6 GPa and a density of 6.47 g/cm³. Its acoustic impedance is 35.5 MRayl.", "The three waves' speeds in km/s are 5.30, 3.06 and 2.61 along a; 5.42, 3.05 and 3.05 along c. Over all directions they range from 2.38 to 5.72.", "Debye temperature: 386 K, from a mean speed of 3.03 km/s, which is over the single crystal's directions and weights the slowest waves most.", "Cahill's model gives 0.97 W/(m K) at 300 K for the conductivity that its lattice would have as a glass, which is roughly the least that it could have.", "In revPBE it is a metal, whose electrons carry and scatter heat, so Slack's estimate is left out.", "The constants are rough, as the moments change abruptly under strain."], "on_the_method": {"caveats": ["The constants are rough, as the moments change abruptly under strain."]}}, "run_times": {"this_calculation": ["revPBE relaxation in a fixed cell for the elastic constants, with its SCF unconverged, 5 runs (14 atoms, 1,352 k-points, spin-polarised): 3.7 to 6.9 min each on 16 vCPUs (AMD EPYC), summing to 25 min.", "revPBE relaxation in a fixed cell for the elastic constants, 9 runs (14 atoms, 1,352 k-points, spin-polarised): from 8.8 min (7 steps) to 23 min (8 steps) on 16 vCPUs (AMD EPYC), summing to 2.4 h.", "Together these used 45 vCPU-hours."]}}